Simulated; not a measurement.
{"formula": "CoPO4", "space_group": "Pna2_1", "property": "band gap and magnetic moments under pressure", "method": {"name": "r²SCAN+U (U = 2.3 eV on Co), from cells of slightly less and more volume with the shape and atoms relaxed, at 0 K", "program": "dft", "known_error": "In our tests of r²SCAN on nine mostly stiff crystals without moments, the gap's dE/d ln V was on average 1.0 eV from the measured one and its dE/dP 7 meV per GPa, though a soft crystal's error per GPa can be many times that, and those tests say nothing of a magnet's slopes."}, "notes": ["The remaining notes are on the crystal's structure and ground state.", "In our tests on oxides, the gap in r²SCAN with a U missed measured ones by 0.5 eV on average, and was about as often too wide as too narrow.", "r²SCAN+U can choose the wrong magnetic order, or give one to a crystal that really has none."], "caution": "Some of these results are doubtful; see the notes after them.", "values": {"gap_slope_with_pressure_meV_per_GPa": 99.4, "gap_slope_with_log_volume_eV": -0.47, "least_direct_gap_slope_with_log_volume_eV": -0.47, "log_moment_slope_with_log_volume": -0.01, "hydrostatic_bulk_modulus_GPa": 4.8}, "structure": {"cell": {"a": 10.265, "b": 7.565, "c": 5.016}, "sites": [["Co", "4a", 0.1055, 0.1926, 0], ["P", "4a", 0.172, 0.9646, 0.4915], ["O", "4a", 0.0715, 0.8164, 0.5468], ["O", "4a", 0.1363, 0.1337, 0.6427], ["O", "4a", 0.176, 0.0043, 0.1919], ["O", "4a", 0.1934, 0.3963, 0.0791]], "relaxed_in": "r²SCAN+U (U = 2.3 eV on Co)", "starting_structure": "a calculated one from the Materials Project"}, "ground_state": {"method": "r²SCAN+U", "program": "dft", "energy_above_hull_meV_per_atom": 69, "band_gap_eV": 1.79, "magnetic_order": "antiferromagnetic"}, "notes_on_the_results": {"notes": ["With 2% less and more volume (steps of 0.02 in ln V), and the shape and atoms relaxed, in the same magnetic order, the pressure changes by +0.10 and −0.09 GPa, which is a bulk modulus of 4.8 GPa. Each 1% of volume changes a by 0.32%, b by 0.52% and c by 0.16%.", "The r²SCAN+U gap changes by +9 meV when squeezed and by −10 meV when stretched, so dE/d ln V is −0.47 eV and dE/dP is 99.4 meV per GPa.", "The gap stays direct, so the least direct gap has nearly the same slope.", "The integral of the spin density's size, which is 0.65 μB per atom, changes by +0.01% when squeezed and by −0.01% when stretched, so d ln m/d ln V is −0.01.", "A slope of under 1 eV in the volume is within the method's error, so even its sign is unsure.", "The remaining notes are on the crystal's structure and ground state.", "Another structure of this formula, one from the Materials Project in space group Cmcm, lies 54 meV per atom below the crystal.", "Another structure of this formula, one from the Materials Project in space group Pnma, lies 47 meV per atom below the crystal."]}, "run_times": {"this_property": ["r²SCAN+U relaxation in a fixed cell, 8 runs (24 atoms, 96 k-points, spin-polarised): from 1.7 min (4 steps) to 3.4 min (7 steps) on 16 vCPUs (Intel Xeon), summing to 20 min.", "r²SCAN+U single point with band energies, 3 runs (24 atoms, 96 k-points, bands at 34 k-points, spin-polarised): 52 to 77 s each on 16 vCPUs (Intel Xeon), summing to 3.1 min.", "Together these used 6.0 vCPU-hours."]}}